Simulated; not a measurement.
{"formula": "YCo2Ga", "space_group": "Pmma", "property": "plasma frequency and Fermi velocity", "method": {"name": "r²SCAN", "program": "The DFT code and BoltzTraP2 26.3.1", "known_error": "In our tests on 28 metals, its plasma frequencies missed the measured ones by 13% in the median and were mostly too high, most of all in the magnets Fe and FeSn, at 1.7 and 2.6 times the measured."}, "notes": ["BoltzTraP2 interpolated the bands from 952 irreducible k-points. The sums over the Fermi surface are at 300 K, without spin–orbit coupling. The plasma frequency is Drude's, unscreened. All electrons are taken to have one mean free path λ, which isn't calculated. Correlations that make electrons heavier are left out.", "These are the figures of the magnetic order that is given, and can change much with that order.", "The remaining notes are on the crystal's structure and ground state.", "r²SCAN puts the magnetic metals Cr, Fe and Co too low in energy beside many of their compounds, so one that has been made can seem unstable, most of all where that element is among its competing phases.", "r²SCAN can give a metal moments that are too large, or that the real one lacks, and can choose the wrong order."], "caution": "The crystal's structure or ground state is in some doubt; see the notes after the results.", "structure": {"cell": {"a": 4.871, "b": 3.952, "c": 6.854}, "sites": [["Y", "2e", 0.25, 0, 0.3148], ["Co", "2b", 0, 0.5, 0], ["Co", "2e", 0.25, 0, 0.9027], ["Ga", "2f", 0.25, 0.5, 0.6659]], "relaxed_in": "r²SCAN", "starting_structure": "a calculated one from the Alexandria database"}, "values": {"plasma_frequency_eV": 2.6, "rms_fermi_velocity_1e5_m_per_s": 2.66, "resistivity_times_mean_free_path_1e-16_ohm_m2": 20.8, "lowest_plasma_frequency_eV": 1.31, "highest_plasma_frequency_eV": 3.17, "resistivity_times_mean_free_path_along_best_axis_1e-16_ohm_m2": 13.9, "resistivity_times_mean_free_path_along_worst_axis_1e-16_ohm_m2": 77.1}, "ground_state": {"method": "r²SCAN", "program": "dft", "energy_above_hull_meV_per_atom": 38, "magnetic_order": "antiferromagnetic", "kind_of_order_is_decided_in_this_method": false}, "notes_on_the_results": {"notes": ["The plasma frequency is 3.17 eV along b, 2.93 along a and 1.31 along c, with a root mean square of 2.60. On their own k-mesh, these sums have 0.60 states per eV and atom at the Fermi level.", "The resistivity times λ is 13.9 × 10⁻¹⁶ Ω m² along b, 16.8 along a and 77.1 along c, with a harmonic mean of 20.8.", "The remaining notes are on the crystal's structure and ground state.", "The magnetic order is undecided, since the lowest states are too close to rank with confidence."]}, "run_times": {"this_property": ["r²SCAN single point with band energies, 9 runs (16 atoms, 320 k-points, spin-polarised): from 33 s (bands at 64 k-points) to 86 s (bands at 320 k-points) on 16 vCPUs (AMD EPYC), summing to 9.6 min.", "BoltzTraP2, band interpolation and Boltzmann transport, 4 runs (16 atoms): from 4 s (22 bands, 64 irreducible k-points) to 9 s (24 bands, 952 irreducible k-points) on 4 vCPUs (Intel Xeon), summing to 23 s.", "Together these used 2.6 vCPU-hours."]}}